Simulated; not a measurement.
{"formula": "Ti7VN8", "space_group": "Fm-3m", "property": "phonon spectrum", "method": {"name": "harmonic phonons by finite displacements in r²SCAN", "program": "The DFT code for the forces and phonopy 4.13 for the interpolation, with our own scripts for the force constants and sums", "known_error": "In our tests on crystals that r²SCAN makes magnetic metals, the highest optical frequency at Γ, without any longitudinal shift, was typically 4% from the measured one and at worst 19% (12 crystals), but it gave a stable ferromagnet (hcp Co) a large imaginary mode in two programs."}, "notes": ["The force constants are from frozen waves at 3 distinct wavevectors, on a superlattice that is at least 11 Å across.", "The electrons are smeared by 0.15 eV, which weakens any anomaly that comes from the Fermi surface.", "The sums over the modes are given whether or not the crystal survives to each temperature, and leave out anharmonicity, thermal expansion, the electrons' part and the spins' part.", "The forces are those of its calculated ferrimagnetic order at 0 K.", "The k-points can move a metal's low modes far: in our tests a denser mesh raised one by half in one metal, and made a large imaginary one real in another.", "The spectrum is that of this magnetic state, and weak moments that the real metal lacks could hide an instability.", "An instability that the Fermi surface causes between the calculated wavevectors could be missed, as could a weak one to a uniform strain.", "The Debye temperature is that of a Debye spectrum with the same mean frequency, and can lie far from the usual one, which rests on the sound waves.", "The dispersion's lines are in the reciprocal axes of the conventional cell, and run from Γ up to the wave that doubles the primitive cell. A point with * is interpolated, which is least sure for the lowest branches, and can make a real mode imaginary.", "The remaining notes are on the crystal's structure and ground state.", "r²SCAN can give a metal moments that are too large, or that the real one lacks, and can choose the wrong order."], "values": {"has_imaginary_modes": false, "highest_frequency_cm-1": 607, "optical_frequencies_at_gamma_cm-1": [172, 172, 172, 186, 186, 186, 187, 187, 228, 228, 228, 256, 256, 256, 258, 285, 285, 285, 311, 311, 311, 516, 516, 516, 531, 531, 531, 537, 537, 537, 540, 540, 540, 544, 544, 544, 547, 547, 572, 572, 572, 605, 607, 607, 607], "frequencies_at_zone_boundary_cm-1": {"X": [165, 170, 172, 172, 191, 191, 191, 198, 198, 207, 243, 243, 251, 252, 252, 252, 261, 264, 268, 279, 293, 293, 295, 295, 501, 501, 510, 510, 515, 515, 520, 531, 532, 532, 532, 545, 545, 549, 549, 550, 551, 552, 568, 573, 584, 584, 584, 595], "L": [167, 167, 175, 175, 204, 212, 212, 224, 224, 228, 236, 238, 239, 239, 241, 241, 280, 280, 285, 287, 313, 318, 321, 321, 530, 530, 537, 537, 543, 544, 544, 544, 544, 548, 549, 551, 556, 556, 558, 558, 559, 559, 579, 579, 580, 580, 581, 588]}, "dispersion_cm-1": {"(ζ, 0, 0)": {"ζ = 0": [0, 0, 0, 172, 172, 172, 186, 186, 186, 187, 187, 228, 228, 228, 256, 256, 256, 258, 285, 285, 285, 311, 311, 311, 516, 516, 516, 531, 531, 531, 537, 537, 537, 540, 540, 540, 544, 544, 544, 547, 547, 572, 572, 572, 605, 606, 606, 606], "ζ = 1/2*": [113, 113, 177, 180, 180, 184, 188, 201, 201, 216, 216, 224, 235, 235, 236, 268, 268, 271, 285, 295, 295, 298, 309, 309, 517, 517, 527, 527, 529, 529, 538, 538, 539, 540, 540, 541, 545, 550, 550, 554, 557, 559, 559, 579, 595, 595, 596, 599], "ζ = 1": [165, 170, 172, 172, 191, 191, 191, 198, 198, 207, 243, 243, 251, 252, 252, 252, 261, 264, 268, 279, 293, 293, 295, 295, 501, 501, 510, 510, 515, 515, 520, 531, 532, 532, 532, 545, 545, 549, 549, 550, 551, 552, 568, 573, 584, 584, 584, 595]}, "(ζ, ζ, 0)": {"ζ = 0": [0, 0, 0, 172, 172, 172, 186, 186, 186, 187, 187, 228, 228, 228, 256, 256, 256, 258, 285, 285, 285, 311, 311, 311, 516, 516, 516, 531, 531, 531, 537, 537, 537, 540, 540, 540, 544, 544, 544, 547, 547, 572, 572, 572, 605, 606, 606, 606], "ζ = 1/2*": [141, 164, 189, 190, 198, 199, 202, 202, 217, 220, 223, 227, 235, 246, 247, 256, 276, 278, 294, 294, 302, 302, 310, 310, 518, 527, 528, 531, 534, 535, 535, 539, 543, 544, 546, 547, 549, 549, 551, 554, 556, 568, 574, 576, 582, 583, 587, 593], "ζ = 1": [165, 170, 172, 172, 191, 191, 191, 198, 198, 207, 243, 243, 251, 252, 252, 252, 261, 264, 268, 279, 293, 293, 295, 295, 501, 501, 510, 510, 515, 515, 520, 531, 532, 532, 532, 545, 545, 549, 549, 550, 551, 552, 568, 573, 584, 584, 584, 595]}, "(ζ, ζ, ζ)": {"ζ = 0": [0, 0, 0, 172, 172, 172, 186, 186, 186, 187, 187, 228, 228, 228, 256, 256, 256, 258, 285, 285, 285, 311, 311, 311, 516, 516, 516, 531, 531, 531, 537, 537, 537, 540, 540, 540, 544, 544, 544, 547, 547, 572, 572, 572, 605, 606, 606, 606], "ζ = 1/4*": [102, 102, 176, 183, 183, 185, 195, 195, 202, 204, 204, 232, 232, 242, 250, 266, 266, 279, 279, 287, 302, 310, 312, 312, 523, 523, 531, 536, 536, 537, 537, 537, 543, 543, 543, 543, 550, 551, 551, 552, 552, 569, 570, 570, 593, 598, 598, 600], "ζ = 1/2": [167, 167, 175, 175, 204, 212, 212, 224, 224, 228, 236, 238, 239, 239, 241, 241, 280, 280, 285, 287, 313, 318, 321, 321, 530, 530, 537, 537, 543, 544, 544, 544, 544, 548, 549, 551, 556, 556, 558, 558, 559, 559, 579, 579, 580, 580, 581, 588]}}, "density_of_states": {"bin_width_cm-1": 40, "percent_of_modes": [0, 0, 1, 2, 11, 13, 11, 12, 0, 0, 0, 0, 4, 31, 14, 1]}, "mean_frequency_cm-1": 393, "mean_frequency_by_element_cm-1": {"Ti": 253, "V": 235, "N": 536}, "debye_temperature_of_the_mean_frequency_K": 754, "widest_gap_cm-1": 180, "branch_groups": [{"branches": 24, "range_cm-1": [0, 321], "kinetic_energy_percent": {"Ti": 84, "V": 12}}, {"branches": 24, "range_cm-1": [501, 607], "kinetic_energy_percent": {"N": 95}}], "zero_point_energy_meV_per_atom": 73.1, "vibrational_free_energy_meV_per_atom": {"50 K": 73, "100 K": 73, "200 K": 67, "298 K": 55, "600 K": -18, "1000 K": -169}, "vibrational_entropy_J_per_K_mol_atoms": {"50 K": 0.2, "100 K": 2.3, "200 K": 8.8, "298 K": 15.3, "600 K": 30.0, "1000 K": 42.0}, "isochoric_heat_capacity_J_per_K_mol_atoms": {"50 K": 1.0, "100 K": 5.6, "200 K": 13.7, "298 K": 18.3, "600 K": 22.9, "1000 K": 24.2}, "isochoric_specific_heat_at_298_K_J_per_g_K": 0.588, "mean_on_site_force_constant_N_per_m": {"Ti": 197, "V": 186, "N": 241}, "rms_displacement_along_one_axis_at_298_K_Å": {"Ti": 0.057, "V": 0.058, "N": 0.057}, "rms_displacement_along_one_axis_at_0_K_Å": {"Ti": 0.039, "V": 0.039, "N": 0.049}}, "structure": {"cell": {"a": 8.452}, "sites": [["Ti", "4a", 0, 0, 0], ["Ti", "24d", 0, 0.25, 0.25], ["V", "4b", 0.5, 0.5, 0.5], ["N", "8c", 0.25, 0.25, 0.25], ["N", "24e", 0.249, 0, 0]], "relaxed_in": "r²SCAN", "starting_structure": "an ordered model of a disordered alloy, made by putting other elements into a structure from the Materials Project or the Crystallography Open Database and relaxing it with the learned potential PET-OMat"}, "ground_state": {"method": "r²SCAN", "program": "dft", "energy_above_hull_meV_per_atom": 5, "magnetic_order": "ferrimagnetic"}, "notes_on_the_results": {"notes": ["The zone's boundary is listed only where a wave doubles the cell. The softest mode there has 100% of its kinetic energy on Ti, and moves the atoms mostly across the wavevector. Ti moves furthest."]}, "run_times": {"this_property": ["r²SCAN single point, 18 runs (spin-polarised): from 11 s (16 atoms, 864 k-points) to 7.7 min (32 atoms, 432 k-points) on 16 vCPUs, summing to 70 min.", "phonopy, phonon spectrum and thermal properties from given force constants (16 atoms): 2 s on 4 vCPUs (AMD EPYC).", "phonopy, phonon density of states from given force constants (16 atoms): 2 s on 4 vCPUs (AMD EPYC).", "phonopy, phonon dispersion from given force constants (16 atoms): 2 s on 4 vCPUs (AMD EPYC).", "Together these used 19 vCPU-hours."]}}